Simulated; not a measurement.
{"material": "I4/m Ta₄N₅(100) on P6₃/mmc Ta₃AlC₂(0001)", "family": "joints between two conductors", "design": {"substrate": "Ta3AlC2", "film": "Ta4N5", "fit": 1}, "method": "One abrupt interface between two stoichiometric slabs in vacuum, at 0 K, with the film strained to the substrate. Indices are on the axes of each space group's standard setting. Each crystal was relaxed beforehand in r²SCAN+rVV10 in VASP. The learned potential PET-MAD ranked its faces and endings, and with D3 chose the arrangement, and but for magnetic metals and some other magnets set the film's thinning and inner displacements and each slab's far face, which DFT holds as they are. r²SCAN+rVV10 in our DFT code (PAW, 480 eV, dipole correction) relaxed up to 6 Å on each side of the interface, and the same atoms of each slab alone, for up to three pairs of endings. The values are those of the pair with the highest work of separation less the cost of its two cuts, which is the potential's less what the bare slabs gain in DFT.", "check_against_measurements": {"summary": "The works were compared with published values for 30 pairs. The 6 pairs of solid elements, whose values rest on estimated surface energies, were 0.27 J/m² off (root mean square), but the 24 of a metal on a carbide, nitride or boride, mostly measured as liquid drops and then raised by 28% (the median by which the solid metals' calculated surface energies exceed their liquids' measured surface tensions), were 1.3 J/m² too high on average, and their differences hardly beat predicting none (1.15 against 1.26 J/m²). The work functions of 41 faces, nearly all of elements, were 0.31 eV off, and 0.11 eV too low on average. Works between other compounds, and the distance, are unchecked. About a fifth of the library was added after this comparison: most of its magnets, ordered alloys and semimetals, every crystal of over 24 atoms, and those with Pr, Nd or a noble gas.", "properties": {"work of separation": {"bar": "missed, with an error in a change of 1.18 J/m², against a bar of 0.45 and 1.44 for predicting no change", "least_change_taken_as_resolved": "1.45 J/m²"}, "contact potential": {"bar": "missed, with an error in a change of 0.41 eV, against a bar of 0.30 and 0.82 for predicting no change", "least_change_taken_as_resolved": "0.45 eV"}}}, "warnings": ["Nothing tests how far the two crystals would react in time, or whether this interface could be grown. Other faces, endings or oxygen contents can give very different values."], "substrate": {"formula": "Ta3AlC2", "space_group": "P6_3/mmc", "lattice_lengths_A": [3.081, 3.081, 19.154], "face": "(0001)", "cells_in_the_ending": 1, "outer_planes_before_relaxing": "Ta, C at 1.3 Å, Ta at 2.6 Å", "on_the_relaxed_bare_face": "each element's outermost atom lies at a depth of 0.0 Å for Ta, 1.2 Å for C and 7.3 Å for Al", "bare_work_function_eV": 5.08}, "film": {"formula": "Ta4N5", "space_group": "I4/m", "lattice_lengths_A": [6.849, 6.849, 4.263], "face": "(100)", "cells_in_the_ending": 1, "outer_planes_before_relaxing": "TaN, TaN at 0.8 Å, TaN at 1.4 Å, TaN at 2.1 Å", "on_the_relaxed_bare_face": "each element's outermost atom lies at a depth of 0.0 Å for N and 0.3 Å for Ta", "note": "The lattice lengths are the unstrained crystal's, and the bare levels the strained film's.", "bare_work_function_eV": 3.51}, "fit": "2 cells of Ta₄N₅(100) on 7 of Ta₃AlC₂(0001), with [011] along [5-4-10], in 57.6 Å² and 156 atoms; the film is strained by +3.1% and −4.4% in the plane and +0.6% along its normal", "values": {"work_of_separation_J_per_m2": 3.96, "shortest_distance_across_A": 2.17, "contact_potential_eV": -1.58}, "standard_errors": {"work_of_separation_J_per_m2": 0.16, "contact_potential_eV": 0.39, "shortest_distance_across_A": 0.04}, "definitions": {"work_of_separation_J_per_m2": "The energy to part the interface into two relaxed slabs, with the film still strained.", "shortest_distance_across_A": "The shortest distance between an atom of the substrate and one of the film.", "contact_potential_eV": "The film's work function less the substrate's, on the bare faces that join.", "standard_errors": "Rough allowances for tied endings, a field in a slab, charge in r²SCAN's bands or a semimetal's gap on the k-mesh. They aren't statistical, and leave out the method's own error."}, "search": ["the learned potential PET-MAD, with D3's dispersion, relaxed 64 placings of 4 pairs of endings, and has a work of separation of 3.90 J/m² for this one", "Ta₃AlC₂ ends, before relaxing and in one cell of its face, in Ta, C at 1.3 Å, Ta at 2.6 Å", "Ta₄N₅ ends, before relaxing and in one cell of its face, in TaN, TaN at 0.8 Å, TaN at 1.4 Å, TaN at 2.1 Å"], "other_endings": ["in the same DFT with Ta₄N₅ ending in N, TaN at 0.7 Å, TaN at 1.4 Å, TaN at 2.0 Å, which ranks 0.29 J/m² behind: contact potential −0.79 eV and work of separation 3.63 J/m², with a bare work function of 4.30 eV for Ta₄N₅ and N–Ta nearest across (its joined cell's furthest atom, of N, moved 0.60 Å)", "another pair of endings ties with the first, in this ranking or in the potential's alone, so its values could have come first"], "bonding": "shortest distance across 2.17 Å (N–Ta, the film's atom first); contacts within 1.17 times their covalent radii and 0.7 Å of both atoms' shortest: N–Ta 6.9 per nm² at 2.17–2.37 Å, Ta–Ta 15.6 per nm² at 2.76–3.37 Å", "structure": {"cell_A": [[-1.541, 8.005, 0.0], [-6.163, -5.337, 0.0], [0.0, 0.0, 46.08]], "symbols": "Al Ta C Ta C Ta Al Ta C Ta C Ta Al Ta C Ta C Ta Al Ta C Ta C Ta Al Ta C Ta C Ta Al Ta C Ta C Ta Al Ta C Ta C Ta Al Ta C Ta C Ta Al Ta C Ta C Ta Al Ta C Ta C Ta Al Ta C Ta C Ta Al Ta C Ta C Ta Al Ta C Ta C Ta Al Ta C Ta C Ta N N Ta N Ta Ta N Ta N N N Ta N Ta Ta N Ta N N N Ta N Ta Ta N Ta N N N Ta N Ta Ta N Ta N N N Ta N Ta Ta N Ta N N N Ta N Ta Ta N Ta N N N Ta N Ta Ta N Ta N N N Ta N Ta Ta N Ta N", "substrate_atoms": 84, "positions_from_the_learned_potential_A": [[-4.62, -2.67, 7.07], [-4.63, -0.89, 9.27], [-3.08, -1.78, 10.51], [-4.62, -2.67, 11.82], [-4.62, -0.89, 13.13], [-3.08, -1.78, 14.4], [-4.62, -2.67, 16.61], [-3.08, -1.78, 18.82], [-4.62, -0.88, 20.07], [-4.63, -2.67, 21.37], [-3.07, -1.75, 22.66], [-4.59, -0.81, 23.83], [-6.16, -0.01, 7.07], [-6.17, 1.78, 9.27], [-4.62, 0.89, 10.51], [-6.16, -0.0, 11.82], [-6.16, 1.78, 13.13], [-4.62, 0.89, 14.4], [-6.16, -0.0, 16.61], [-4.62, 0.89, 18.82], [-6.17, 1.78, 20.08], [-6.17, 0.01, 21.38], [-4.59, 0.95, 22.66], [-6.16, 1.77, 23.87], [-3.08, -0.01, 7.07], [-3.08, 1.78, 9.27], [-1.54, 0.89, 10.51], [-3.08, -0.0, 11.82], [-3.08, 1.78, 13.13], [-1.54, 0.89, 14.4], [-3.08, -0.0, 16.61], [-1.54, 0.89, 18.82], [-3.07, 1.78, 20.06], [-3.06, 0.02, 21.39], [-1.58, 0.87, 22.77], [-3.15, 1.88, 24.09], [-4.62, 2.66, 7.07], [-4.63, 4.45, 9.27], [-3.08, 3.56, 10.51], [-4.62, 2.67, 11.82], [-4.62, 4.45, 13.13], [-3.08, 3.56, 14.4], [-4.62, 2.67, 16.61], [-3.08, 3.56, 18.82], [-4.62, 4.45, 20.05], [-4.6, 2.69, 21.37], [-3.06, 3.57, 22.71], [-4.66, 4.52, 23.88], [-1.54, 8.0, 7.07], [-6.17, -3.56, 9.27], [-6.16, 3.56, 10.51], [0.0, 0.0, 11.82], [-6.16, -3.56, 13.13], [-6.16, 3.56, 14.4], [0.0, 0.0, 16.61], [-6.16, 3.56, 18.82], [-6.17, -3.56, 20.07], [-0.04, -0.01, 21.39], [-6.17, 3.53, 22.64], [-6.18, -3.72, 23.98], [-1.54, 2.66, 7.07], [-1.54, 4.45, 9.27], [-6.16, -1.78, 10.51], [-1.54, 2.67, 11.82], [-1.54, 4.45, 13.13], [-6.16, -1.78, 14.4], [-1.54, 2.67, 16.61], [-6.16, -1.78, 18.82], [-1.54, 4.43, 20.08], [-1.54, 2.64, 21.44], [-6.13, -1.83, 22.67], [-1.42, 4.39, 23.97], [-3.08, 5.33, 7.07], [-1.54, -0.89, 9.27], [-1.54, 6.23, 10.51], [-3.08, 5.34, 11.82], [-1.54, -0.89, 13.13], [-1.54, 6.23, 14.4], [-3.08, 5.34, 16.61], [-1.54, 6.23, 18.82], [-1.54, -0.9, 20.06], [-3.09, 5.32, 21.39], [-1.56, 6.19, 22.7], [-1.5, -0.96, 23.98], [-1.95, 7.23, 39.01], [-5.53, 3.12, 38.33], [-5.99, -4.44, 38.2], [-5.27, -2.36, 37.97], [-4.91, 4.89, 37.39], [-4.6, -0.44, 37.5], [-2.68, -1.11, 36.9], [-5.78, 2.41, 36.22], [-0.12, 0.06, 36.35], [-5.14, 4.26, 35.55], [-4.81, -1.01, 34.91], [-2.94, -1.86, 34.84], [-6.1, 1.49, 34.2], [-1.83, 7.58, 34.1], [-5.4, 3.49, 33.64], [-5.75, -3.74, 33.42], [-5.02, -1.64, 32.82], [-3.19, -2.58, 32.79], [-2.07, 6.88, 32.13], [-5.58, 3.01, 31.47], [-6.06, -4.62, 31.43], [-5.33, -2.52, 30.82], [-4.91, 4.92, 30.63], [-4.64, -0.49, 30.2], [-2.68, -1.09, 30.01], [-5.78, 2.4, 29.34], [-0.1, 0.07, 29.4], [-5.18, 4.13, 28.65], [-4.82, -1.04, 27.93], [-2.99, -2.03, 28.03], [-6.1, 1.4, 27.33], [-1.96, 7.37, 26.59], [-5.52, 3.12, 26.23], [-5.9, -4.04, 26.31], [-5.18, -2.13, 26.16], [-4.83, 5.12, 26.05], [-4.26, 0.56, 39.01], [-1.68, 1.78, 38.33], [-3.68, 2.23, 38.2], [-2.96, 4.31, 37.97], [-1.06, 3.56, 37.39], [-2.29, 6.23, 37.5], [-6.53, 0.23, 36.9], [-1.92, 1.07, 36.22], [-3.97, 1.39, 36.35], [-1.29, 2.93, 35.55], [-2.5, 5.66, 34.91], [-6.79, -0.52, 34.84], [-2.25, 0.15, 34.2], [-4.14, 0.91, 34.1], [-1.55, 2.16, 33.64], [-3.44, 2.93, 33.42], [-2.71, 5.04, 32.82], [-0.88, 4.09, 32.79], [-4.39, 0.21, 32.13], [-1.73, 1.67, 31.47], [-3.75, 2.05, 31.43], [-3.02, 4.15, 30.82], [-1.07, 3.57, 30.6], [-2.31, 6.18, 30.19], [-6.53, 0.24, 30.01], [-1.98, 0.93, 29.4], [-3.98, 1.4, 29.38], [-1.33, 2.83, 28.71], [-2.5, 5.69, 27.93], [-6.83, -0.58, 27.99], [-2.27, 0.09, 27.4], [-4.18, 0.59, 26.62], [-1.57, 2.03, 26.86], [-3.5, 2.5, 26.37], [-2.95, 4.47, 26.22], [-0.96, 4.03, 26.07]], "relaxed_positions_A": [[-4.62, -2.67, 7.07], [-4.63, -0.89, 9.27], [-3.08, -1.78, 10.51], [-4.62, -2.67, 11.82], [-4.62, -0.89, 13.13], [-3.08, -1.78, 14.4], [-4.62, -2.67, 16.61], [-3.08, -1.78, 18.82], [-4.62, -0.88, 20.08], [-4.62, -2.67, 21.39], [-3.08, -1.75, 22.7], [-4.59, -0.82, 23.89], [-6.16, -0.01, 7.07], [-6.17, 1.78, 9.27], [-4.62, 0.89, 10.51], [-6.16, 0.0, 11.82], [-6.16, 1.78, 13.13], [-4.62, 0.89, 14.4], [-6.16, 0.0, 16.61], [-4.62, 0.89, 18.82], [-6.16, 1.78, 20.08], [-6.17, 0.0, 21.38], [-4.6, 0.94, 22.68], [-6.16, 1.77, 23.91], [-3.08, -0.01, 7.07], [-3.08, 1.78, 9.27], [-1.54, 0.89, 10.51], [-3.08, 0.0, 11.82], [-3.08, 1.78, 13.13], [-1.54, 0.89, 14.4], [-3.08, 0.0, 16.61], [-1.54, 0.89, 18.82], [-3.07, 1.78, 20.09], [-3.07, 0.01, 21.42], [-1.57, 0.88, 22.76], [-3.15, 1.88, 24.09], [-4.62, 2.66, 7.07], [-4.63, 4.45, 9.27], [-3.08, 3.56, 10.51], [-4.62, 2.67, 11.82], [-4.62, 4.45, 13.13], [-3.08, 3.56, 14.4], [-4.62, 2.67, 16.61], [-3.08, 3.56, 18.82], [-4.62, 4.45, 20.08], [-4.62, 2.67, 21.39], [-3.07, 3.58, 22.72], [-4.65, 4.53, 23.92], [-1.54, 8.0, 7.07], [-6.17, -3.56, 9.27], [-6.16, 3.56, 10.51], [0.0, 0.0, 11.82], [-6.16, -3.56, 13.13], [-6.16, 3.56, 14.4], [0.0, 0.0, 16.61], [-6.16, 3.56, 18.82], [-6.17, -3.56, 20.08], [-0.01, -0.01, 21.39], [-6.16, 3.54, 22.66], [-6.17, -3.69, 23.99], [-1.54, 2.66, 7.07], [-1.54, 4.45, 9.27], [-6.16, -1.78, 10.51], [-1.54, 2.67, 11.82], [-1.54, 4.45, 13.13], [-6.16, -1.78, 14.4], [-1.54, 2.67, 16.61], [-6.16, -1.78, 18.82], [-1.54, 4.44, 20.09], [-1.54, 2.66, 21.43], [-6.14, -1.81, 22.69], [-1.42, 4.4, 24.01], [-3.08, 5.33, 7.07], [-1.54, -0.89, 9.27], [-1.54, 6.23, 10.51], [-3.08, 5.34, 11.82], [-1.54, -0.89, 13.13], [-1.54, 6.23, 14.4], [-3.08, 5.34, 16.61], [-1.54, 6.23, 18.82], [-1.54, -0.89, 20.08], [-3.09, 5.34, 21.42], [-1.56, 6.19, 22.71], [-1.49, -0.94, 24.01], [-1.95, 7.14, 39.06], [-5.54, 3.02, 38.38], [-6.0, -4.53, 38.25], [-5.27, -2.45, 38.02], [-4.92, 4.8, 37.44], [-4.61, -0.53, 37.55], [-2.68, -1.2, 36.95], [-5.78, 2.32, 36.27], [-0.12, -0.03, 36.4], [-5.14, 4.17, 35.6], [-4.81, -1.1, 34.96], [-2.95, -1.95, 34.89], [-6.1, 1.4, 34.25], [-1.84, 7.49, 34.15], [-5.41, 3.4, 33.69], [-5.76, -3.83, 33.47], [-5.03, -1.73, 32.87], [-3.2, -2.67, 32.84], [-2.08, 6.79, 32.18], [-5.58, 2.92, 31.52], [-6.07, -4.72, 31.48], [-5.35, -2.65, 30.89], [-4.91, 4.84, 30.64], [-4.65, -0.6, 30.23], [-2.66, -1.11, 30.08], [-5.78, 2.31, 29.37], [-0.1, -0.04, 29.41], [-5.17, 4.04, 28.64], [-4.8, -1.07, 27.98], [-3.01, -2.1, 28.17], [-6.08, 1.35, 27.41], [-1.95, 7.37, 26.65], [-5.52, 3.07, 26.27], [-5.9, -4.07, 26.31], [-5.19, -2.18, 26.22], [-4.85, 5.07, 26.1], [-4.26, 0.47, 39.06], [-1.68, 1.69, 38.38], [-3.69, 2.14, 38.25], [-2.96, 4.22, 38.02], [-1.07, 3.47, 37.44], [-2.3, 6.14, 37.55], [-6.54, 0.14, 36.95], [-1.93, 0.98, 36.27], [-3.98, 1.3, 36.4], [-1.29, 2.84, 35.6], [-2.5, 5.57, 34.96], [-6.8, -0.62, 34.89], [-2.25, 0.06, 34.25], [-4.15, 0.81, 34.15], [-1.56, 2.07, 33.69], [-3.45, 2.84, 33.47], [-2.72, 4.94, 32.87], [-0.89, 4.0, 32.84], [-4.39, 0.12, 32.18], [-1.73, 1.58, 31.52], [-3.76, 1.96, 31.48], [-3.04, 4.03, 30.9], [-1.07, 3.49, 30.64], [-2.32, 6.08, 30.23], [-6.52, 0.2, 30.07], [-1.98, 0.84, 29.46], [-4.0, 1.31, 29.42], [-1.34, 2.73, 28.75], [-2.5, 5.64, 27.98], [-6.84, -0.67, 28.08], [-2.27, 0.05, 27.42], [-4.18, 0.56, 26.65], [-1.55, 2.04, 26.86], [-3.49, 2.45, 26.32], [-2.98, 4.43, 26.3], [-0.95, 4.07, 26.1]], "largest_force_eV_per_A": 0.068}, "run_times": ["structure search with the learned potential PET-MAD and D3 (156 atoms): 278 s on 16 vCPUs (Intel Xeon).", "r²SCAN+rVV10 relaxation of a slab in our DFT code, 5 runs (72 to 156 atoms): 68 to 458 s each on 16 vCPUs (AMD EPYC, Intel Xeon).", "r²SCAN+rVV10 single point of a slab in our DFT code, 2 runs (156 atoms): 219 to 382 s each on 60 vCPUs (Intel Xeon).", "r²SCAN+rVV10 single point of a slab in our DFT code, 3 runs (72 to 84 atoms): 83 to 168 s each on 16 vCPUs (AMD EPYC, Intel Xeon)."]}